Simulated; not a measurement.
{"formula": "WRuIr6", "space_group": "P4/mmm", "property": "orbital make-up of the electronic states", "method": {"name": "r²SCAN, with Löwdin's projections of the states", "program": "our DFT code", "known_error": "In our tests on 61 crystals, our DFT code and VASP agreed within 0.05 eV on a centre and 1 point on a share nine times in ten, but another choice of orbitals often changes a share by 10 to 60% of itself, and typically moves a centre by 0.1 eV, or by 0.3 for an early metal's d and 0.7 for a metal's p."}, "notes": ["Our DFT code projects the states on free atoms' orbitals, made orthogonal by Löwdin's method, and our own script averages over energy, so counts and shares are approximate.", "A shell's centre is the mean energy of the middle 80% of its filled states, over all its element's atoms, and its marks are the means around their 10% and 90% points. Its count includes its share of the bonds, so a formally empty shell has one too.", "Energies are from the Fermi level, and states are counted down to −12 eV, or −17 for W 5d. A shell may have gaps between its marks, so its centre is a mean and needn't be a level. Weight in a distant band can pull a mark far out, and the centre too.", "Densities of states are of both spins, and are converged to about 5%, except beside narrow peaks and in dips. Those at the Fermi level are averaged over about 0.1 eV, so beside a steep edge they take in its tail.", "The rest of the states lies in shells that aren't named, such as most elements' outer s, or in no orbital, as between the atoms. Most metals' empty p shells aren't projected on, so their neighbours' counts and shares take in part of that weight.", "These states are calculated without spin–orbit coupling, which would split Ir 5d and W 5d."], "values": {"filled_shells": {"W 5d": {"electrons_per_atom": 4.8, "centre_eV": -3.94, "lower_mark_eV": -7.0, "upper_mark_eV": -0.8}, "Ru 4d": {"electrons_per_atom": 7.2, "centre_eV": -3.12, "lower_mark_eV": -6.5, "upper_mark_eV": -0.4}, "Ir 5d": {"electrons_per_atom": 7.8, "centre_eV": -3.98, "lower_mark_eV": -6.8, "upper_mark_eV": -1.2}}, "states_at_the_fermi_level_per_eV_per_atom": 0.82, "mean_states_per_eV_per_atom_in_ranges_from_the_fermi_level": {"−1.5 to 0 eV": 0.79, "−0.3 to 0 eV": 0.8, "0 to 0.3 eV": 0.87, "0 to 1.5 eV": 0.86}, "shares_at_the_fermi_level_percent": {"Ir 5d": 56, "Ru 4d": 27, "W 5d": 12, "the rest": 5}, "states_at_the_fermi_level_per_eV_per_atom_of_its_element": {"W 5d": 0.77, "Ru 4d": 1.8, "Ir 5d": 0.61}}, "structure": {"cell": {"a": 5.447, "c": 3.847}, "sites": [["W", "1a", 0, 0, 0], ["Ru", "1c", 0.5, 0.5, 0], ["Ir", "2f", 0, 0.5, 0], ["Ir", "4k", 0.25, 0.25, 0.5]], "relaxed_in": "r²SCAN", "starting_structure": "a calculated one from the Alexandria database"}, "ground_state": {"method": "r²SCAN", "program": "our DFT code", "energy_above_hull_meV_per_atom": 54, "magnetic_order": "none"}, "notes_on_the_results": {"notes": ["Within 1.5 eV of the Fermi level the density of states, per eV and atom and averaged over about 0.1 eV, is highest (1.07) at +0.55 eV. Within 1.5 eV of the Fermi level it is lowest (0.64) at +1.30 eV."]}, "run_times": {"this_property": ["Our DFT code, r²SCAN single point with density of states (8 atoms, 441 k-points, 2,448-point k-mesh for the density of states): 66 s on 4 vCPUs (Intel Xeon)."]}}